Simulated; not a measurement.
{"fragment": "Ti(N(CH3)2)2Cl2", "formula": "TiC4H12N2Cl2", "covered_by": "Al*, 24 in the cell, or 17.1 a nm²", "face": "Al₃Ti(110)", "about": "Part of a network of reactions for the thermal atomic layer deposition of Al3Ti on itself. The slab was cut from the crystal at rev-vdW-DF2's lattice (a = 3.833, c = 8.610 Å), and is 8.1 Å thick, with its lowest 57% of atoms held and Al outermost. In rev-vdW-DF2 it had the lowest surface energy of 23 endings of 9 low-index faces that aren't polar, each in its smallest cell, at chemical potentials midway between those of the film's equilibria with its two neighbouring solids. In rev-vdW-DF2's tests of this slab with Cl, CO and an adatom, a finer k-mesh than the energies' moved an energy of adsorption by up to 0.03 eV (1.9%), a wider cell (where the site was the same) by 0.007 eV (0.5%), and more held layers by 0.07 eV (4.5%), where the percentages are of those energies' mean size.", "method": "Plane-wave PAW DFT in our DFT code. rev-vdW-DF2 made the structures and vibrations, from starts that learned potentials proposed, and r²SCAN+rVV10, optB88-vdW and RPBE are single points on those structures. optB88-vdW is close kin to rev-vdW-DF2, so their agreement shows little. RPBE has no dispersion, so it binds large fragments too weakly, to the slab and to each other. A star marks what is adsorbed. Energies are electronic, with no zero-point energy unless they say so. PET-MAD ran with D3 dispersion. The slab is Al66Ti18, with its lowest 48 atoms held, in a cell of 1.40 nm² by 32.5 Å, with a dipole correction. Its k-mesh is 2×2 shifted for structures and 3×3 shifted for energies, which are extrapolated from a Gaussian smearing of 0.2 eV. Each energy had a search for lower electronic states. rev-vdW-DF2's also tested for a magnet, and the other methods have spin only where it found one. In a bond or a structure the slab's atoms are marked (s) and the layer's (l), and z is from the slab's highest atom under the layer alone. Atoms count as bonded within 1.22 times the sum of their covalent radii plus 0.1 Å, and hollows of different stacking aren't told apart. Wavenumbers are with the slab held still, so by the reduced mass the stretch of a bond to one of its atoms is too low, by up to about half where that atom is much the lighter. The layer is held still too, so the stretch of a heavy atom's bond to one of its light atoms can be several times too low. The layer serves as the surface. Its atoms stay near their places in the lowest arrangement found in which all touch the slab, and none of the slab's moves by over about 1.8 Å. Each energy is taken against that layer alone. Whatever the equation names is added to the whole layer. Whether such a layer would form, or last at a process's temperature, isn't tested here.", "the_layer_alone_in_rev-vdW-DF2": {"copies_by_their_bonds": {"Al to 1 Al": 12, "Al to 5 Al": 6, "Al to 4 Al and 1 Ti": 6}, "contacts_of_bonding_length_between_copies": {"Al–Al": 72}}, "known_errors": ["Against 9 binding energies of H, O and small molecules on Ru, Rh and Ir, derived from measurements, the mean absolute error was 0.33 eV (29% of the mean size) in rev-vdW-DF2, 0.49 (43%) in r²SCAN+rVV10, 0.33 (29%) in optB88-vdW and 0.29 (25%) in RPBE. In rev-vdW-DF2, all of them were too strong. RPBE's error is mostly that of NH₃ and two alkanes, which it binds too weakly or not at all. In rev-vdW-DF2, 7 differences between them of over 0.2 eV (0.61 on average) were 25% off, and 100% had the right sign. So rev-vdW-DF2 missed our pass mark (0.2 eV and 25%, with differences under 50% off and 85% right in sign). Trends between faces are barely tested. No measured case had a halogen, a precursor or a large ligand, or was on Mo or a compound.", "In all 26 whole reactions that were checked against tabulated enthalpies (of metal halides, carbonyls and RuO₄), all four methods put the way from the gaseous precursor to the film too far uphill, by a mean 1.6 to 1.9 eV a molecule (47% to 57% of the mean size). Their spread doesn't show this error, and how it's shared among the steps is unknown.", "That check is of clean faces. Among spectators only two values were checked, water's binding among O on Ru and CO's barrier to burning among O on Rh (with 0.44 of a layer, against the measured 0.5), and the mean absolute error was 0.18 eV (20% of the mean size) in rev-vdW-DF2, 0.33 (37%) in r²SCAN+rVV10, 0.18 (21%) in optB88-vdW and 0.27 (30%) in RPBE. These are too few for a pass.", "A lower arrangement may exist. A fragment that is no step's reactant has seldom had such a start.", "Of 161 random states and tops on covered faces, a search twice as long from another seed found one lower by over 0.1 eV for 29 (18%), by 1.12 eV at most, and only a higher one for 25. It found one for 1 of the 2 that had none.", "In 14 random cases with no spin in the narrower cells, VASP's r²SCAN+rVV10 gave the saddles' heights over their two ends within 0.008 eV of this program's on average (1.0% of their mean size), and 0.04 eV at worst."], "search": "The learned potential PET-MAD relaxed 112 starts, and then 96 changes to the lowest. The starts brought the free molecule down onto the layer, so a lower form may lie behind a barrier. Another learned potential relaxed the lowest again, with more starts. DFT relaxed 6 of the proposed structures. The given state is from one that was taken from the path of a step.", "reaction": "Ti(N(CH3)2)2Cl2(g) → Ti(N(CH3)2)2Cl2*", "its_energy_eV": {"covered": {"rev-vdW-DF2": -0.82, "r²SCAN+rVV10": -0.79, "optB88-vdW": -0.97, "RPBE": 0.68, "range": "1.65 eV, 202% of their mean size (0.18 eV without RPBE)", "signs": "differ, but only by RPBE's"}, "clean": {"rev-vdW-DF2": -2.17, "r²SCAN+rVV10": -2.3, "optB88-vdW": -2.23, "RPBE": -0.17}}, "rise_from_the_clean_face_eV": {"rev-vdW-DF2": 1.36, "r²SCAN+rVV10": 1.52, "optB88-vdW": 1.27, "RPBE": 0.84, "range": "0.68 eV, 55% of their mean size (0.25 eV without RPBE)", "signs": "agree"}, "in_rev-vdW-DF2": {"bonded": "Ti to 2 Al; N to 1 Al; Cl to 1 Al", "bonded_on_the_clean_face": "Ti to 4 Al and 1 Ti; N to 1 Al (×2); Cl to 1 Al (×2)", "bonds_to_the_slab_Å": {"Ti1–Al(l)": [2.76, 3.13], "N6–Al(l)": [2.08], "Cl21–Al(l)": [2.47]}, "own_bonds_Å": {"Ti1–N6": 2.06, "C2–N6": 1.49, "N6–C7": 1.48, "Ti1–N15": 1.89, "C11–N15": 1.44, "N15–C16": 1.45, "Ti1–Cl20": 2.3, "Ti1–Cl21": 2.47}, "bader_charge_e": -0.85, "bader_charges_e": {"Ti1": 1.65, "C2": 0.27, "N6": -1.32, "C7": 0.28, "C11": 0.35, "N15": -1.08, "C16": 0.34, "Cl20": -0.66, "Cl21": -0.79}, "work_function_eV": {"the_layer_alone": 4.32, "with_it": 3.6}, "wavenumbers_cm-1": "39 42 46 54 56 63 87 104 114 118 152 161 174 183 197 212 215 218 246 254 307 323 337 348 387 500 574 875 935 1003 1039 1044 1061 1079 1096 1116 1160 1195 1236 1381 1383 1402 1408 1410 1412 1422 1424 1429 1432 1443 1450 2866 2873 2877 2885 2910 2917 2935 2938 2969 2981 3014 3031", "structure_Å": "Ti1 0.00 0.00 5.41; C2 -2.66 -1.27 5.53; H3 -2.64 -1.36 6.63; H4 -2.15 -2.13 5.09; H5 -3.72 -1.29 5.20; N6 -2.03 0.01 5.10; C7 -2.79 1.13 5.70; H8 -3.86 1.04 5.44; H9 -2.70 1.11 6.80; H10 -2.41 2.09 5.33; C11 0.13 0.18 8.31; H12 -0.94 0.35 8.11; H13 0.53 1.10 8.77; H14 0.20 -0.64 9.06; N15 0.83 -0.16 7.10; C16 2.25 -0.38 7.27; H17 2.73 -0.57 6.29; H18 2.44 -1.27 7.90; H19 2.74 0.49 7.73; Cl20 0.32 2.28 5.26; Cl21 0.62 -2.37 5.06; Al(l) 0.79 0.24 2.78; Al(l) -2.01 0.16 3.02; Al(l) 0.73 -3.76 3.02"}, "run_times": ["a search for a fragment's layers with the learned potential PET-MAD (114 atoms): 1,811 s on 16 vCPUs (AMD EPYC).", "anneals by molecular dynamics, and relaxations with a learned potential, and not DFT (108 atoms): 63 s on one shared H100.", "relaxations with a learned potential, and not DFT, 2 runs (108 to 129 atoms): 2 to 25 s each on one shared H100.", "rev-vdW-DF2 relaxation of a slab in our DFT code, 10 runs (108 to 129 atoms): 60 to 720 s each on 16 vCPUs (AMD EPYC, Intel Xeon).", "rev-vdW-DF2 single point on a slab in our DFT code, with a search for lower electronic states, 4 runs (108 to 129 atoms): 112 to 508 s each on 16 vCPUs (AMD EPYC, Intel Xeon).", "a search for a fragment's poses with the learned potential PET-MAD (129 atoms): 1,129 s on 16 vCPUs (AMD EPYC).", "r²SCAN+rVV10 single point on a slab in our DFT code, with a search for lower electronic states, 2 runs (108 to 129 atoms): 224 to 472 s each on 16 vCPUs (AMD EPYC, Intel Xeon).", "optB88-vdW single point on a slab in our DFT code, with a search for lower electronic states, 2 runs (108 to 129 atoms): 147 to 243 s each on 16 vCPUs (Intel Xeon).", "RPBE single point on a slab in our DFT code, with a search for lower electronic states, 2 runs (108 to 129 atoms): 57 to 87 s each on 16 vCPUs (Intel Xeon).", "rev-vdW-DF2 force constants of an adsorbate by finite differences in our DFT code, 4 runs (129 atoms): 719 to 1,597 s each on 16 vCPUs (AMD EPYC, Intel Xeon)."]}